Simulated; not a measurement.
{"formula": "La3RuSi3", "space_group": "C2/m", "property": "surface energy and work function", "of": {"face": "(0 0 1)", "terminations": ["La, with Si at 0.23 Å beneath it as cut", "LaSi, with LaSi at 2.05 Å beneath it as cut"]}, "method": {"name": "r²SCAN on a slab", "program": "dft", "known_error": "In our r²SCAN tests on four faces of Fe and Ni, work functions were 0.25 to 1.0 eV too low, and Fe's mean surface energy matched measurement; other magnets' are untested."}, "notes": ["The slab was started in the crystal's magnetic order, and no other was tried at the face.", "The surface stress is rough: in our test on one face of a metal, it went from 0.8 to 1.9 N/m with the mesh and the thickness.", "The cut breaks 19.8 La–La (3.81 to 4.02 Å), 15.8 La–Si (3.09 to 3.25 Å) and 4.0 Si–Si (2.55 Å) bonds per nm², for the two new faces together.", "The slab's two sides differ, so its energy and stress are their means, and any pair of numbers is in the order of the terminations.", "The slab is bare and stoichiometric. A learned potential (PET-OMat) chose its cut and starting positions, from which r²SCAN relaxed it, with its middle held. A reconstruction may have been missed, and no other thickness was tried.", "The remaining notes are on the crystal's structure and ground state.", "r²SCAN can give a metal moments that are too large, or that the real one lacks, and can choose the wrong order."], "caution": "The crystal's structure or ground state is in some doubt; see the notes after the results.", "values": {"mean_surface_energy_J_per_m2": 0.9, "work_function_eV": [2.35, 2.55], "mean_tensile_surface_stress_averaged_over_directions_N_per_m": 1.7, "outer_atoms_move_out_from_slab_middle_A": [{"La": 0.1}, {"Si": -0.07, "La": 0.02}]}, "structure": {"cell": {"a": 11.555, "b": 4.371, "c": 14.252, "beta": 112.45}, "sites": [["La", "4i", 0.0218, 0, 0.3789], ["La", "4i", 0.104, 0, 0.9202], ["La", "4i", 0.2494, 0, 0.2256], ["Ru", "4i", 0.2598, 0, 0.5836], ["Si", "4i", 0.3369, 0, 0.4516], ["Si", "4i", 0.4013, 0, 0.9245], ["Si", "4i", 0.434, 0, 0.7572]], "relaxed_in": "r²SCAN", "starting_structure": "a calculated one from the Alexandria database", "slab": {"atoms": 28, "thickness_A": 13.2, "surface_cell": {"a": 4.37, "b": 11.55, "gamma": 90.0}}}, "ground_state": {"method": "r²SCAN", "program": "dft", "energy_above_hull_meV_per_atom": 44, "magnetic_order": "antiferromagnetic", "kind_of_order_is_decided_in_this_method": false}, "notes_on_the_results": {"notes": ["Another cut of this face gives 0.86 J/m².", "The remaining notes are on the crystal's structure and ground state.", "The magnetic order is undecided, since the lowest states are too close to rank with confidence."]}, "run_times": {"this_property": ["The learned potential PET-OMat, first guess at the structure, which DFT may not use (28 atoms): 8 s on 4 vCPUs (AMD EPYC).", "The learned potential PET-OMat, screening and relaxations of candidate slabs, 5 runs: from 7 s (at most 96 atoms) to 3.1 min (at most 160 atoms, 3 faces) on 16 vCPUs, summing to 7.7 min.", "r²SCAN relaxation in a fixed cell, 5 runs (28 atoms, spin-polarised, cell with vacuum): from 63 s (36 k-points, 6 steps) to 5.3 min (36 k-points, 7 steps) on 16 vCPUs, summing to 13 min.", "r²SCAN relaxation in a fixed cell (140 atoms, 8 k-points, spin-polarised, cell with vacuum, 8 steps): 16 min on 32 vCPUs (Intel Xeon).", "r²SCAN single point, 7 runs (28 atoms): from 39 s (65 k-points, cell with vacuum) to 5.9 min (65 k-points, spin-polarised, cell with vacuum) on 16 vCPUs, summing to 22 min.", "r²SCAN single point (140 atoms, 15 k-points, spin-polarised, cell with vacuum): 8.8 min on 32 vCPUs (AMD EPYC).", "Together these used 25 vCPU-hours.", "These runs were for 4 cuts of its faces together."]}}